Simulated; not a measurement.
{"material": "amorphous SiO₂/largely crystalline HfO₂ with an oxide layer of 75% Ho and 25% Ge", "family": "dipole layers between amorphous silica and largely crystalline hafnia", "design": {"dopant": "Ho", "codopant": "Ge", "share": 25}, "added_cations_1e14_per_cm2": {"Ge": 1.81, "Ho": 5.44}, "method": "Learned potentials made this structure. NEP89 quenched the two films, and PET-MAD relaxed them, and then, with every mass set to 25 u, melted the middle of the stack at 5000 K, held it at 3200 K for 4.5 ps, cooled it to 1400 K in 9 ps and then to 100 K, and relaxed it. r²SCAN in our DFT code at 500 eV (PAW, Γ point, dipole correction) then relaxed it for up to 12 steps, towards 0.12 eV/Å. Atoms tagged 0 stayed where the potentials put them, and those tagged 2 moved as one body. The undoped stacks' and crystalline oxides' values were calculated beforehand in our DFT code, with the same PAW files. A threshold shift is the vacuum step of a blank, which is the same stack with a layer of HfO₂, less this stack's. The learned potential is poor for open 4f shells, so it melted Y in place of Ho, and only the DFT relaxation tells the two apart. There Ho is trivalent, with its 4f electrons held in the core, so their levels are left out of the gap.", "check_against_measurements": "This method missed its check: for six elements, differences between mean shifts were 0.32 V off, where 0.25 was allowed and predicting no change gives 0.44. That supports a large change's direction, and not its size. The other quantities are unchecked. No measured shift was compared for Ge. No measured shift was compared for Ho.", "limits": "There is no silicon channel, gate metal or fixed charge, and the layer was put at the interface by hand. The potentials have no explicit long-range electrostatics. PET-MAD's energies favour large dipoles more than r²SCAN's do, so it probably exaggerates differences between layers. The slab's free faces can set its gap. The melt's height is fixed by an assumed volume for each oxide, which the added thickness mostly repeats.", "note": "This is one small glass. Its step scatters from glass to glass by 0.6 to 1.2 V, depending on the layer, so only the mean of many is a prediction. A state's shares are as our DFT code divides it among the atoms, and another division would give other shares.", "caution": "Some of these results are doubtful; see the notes after them.", "zero_of_the_shifts": "The blank only adds HfO₂ to HfO₂, which should shift nothing, yet its vacuum step lies 0.26 ± 0.05 V from that of the stack with no layer, for an unknown cause. So the zero of these shifts is unsure by about that much, and those from the blank were mostly more negative than the measured ones.", "threshold_shift_of_all_cells_V": {"mean": -0.332, "standard_error": 0.077, "cells": 127, "mean_from_the_stack_with_no_layer": -0.067}, "r2SCAN": {"vacuum_step_hafnia_less_silica_eV": -1.598, "slab_gap_eV": 3.851, "highest_filled_state_shares": {"Si": 0.03, "O": 0.95, "Hf": 0.0, "Ho": 0.01, "Ge": 0.0}, "lowest_empty_state_shares": {"Si": 0.0, "O": 0.39, "Hf": 0.6, "Ho": 0.0, "Ge": 0.0}, "threshold_shift_V": -0.315, "largest_force_left_eV_per_angstrom": 0.079, "dopants": {"Ge": {"effective_coordination_number": 3.98, "oxygen_bond_angstrom": 1.755, "share_of_its_oxygens_on_Si": 0.5, "share_of_its_oxygens_on_Hf": 0.38}, "Ho": {"effective_coordination_number": 5.09, "oxygen_bond_angstrom": 2.229, "share_of_its_oxygens_on_Si": 0.35, "share_of_its_oxygens_on_Hf": 0.57}}, "Si_O_Si_bridges": 42, "oxygens_on_one_Si": 12, "O_O_bonds": 0}, "structure_from_the_learned_potentials": {"cell_angstrom": [10.5, 10.5, 29.0], "elements": "Si Si O O O O Si Si O Si Si Si O O Si O O O O O Si Si Si O Si Si O O Si Si O Si O O O O O Si Si O O O O O O O O O O O Si O Si O O O Si O O O Si O O O O O O O O Si Si O O O O O O O O Hf Hf O Hf Hf O O Hf O O Hf Hf O O O Hf O O O O O O O Hf O O Hf Hf Hf Hf O O Hf Hf O O O Hf Hf O O O O O O Hf O O Hf Hf O O O O Hf O O Hf O O O Hf O Hf O Ho O O O Ge O Ge O Ho Ho Ho O Ho O Ho O O O O O O", "tags": "010100010111011111010101011000001110111100011011101101011010000110011010122222112222222112211212121211111112222112212221112122121212211111221111111111111111111111111", "positions_angstrom": [[0.085, 1.847, 6.188], [0.993, 8.13, 9.226], [5.733, 1.923, 8.85], [0.075, 0.576, 11.906], [9.48, 2.924, 5.557], [9.494, 8.159, 6.128], [8.336, 3.964, 6.184], [0.592, 9.526, 12.105], [6.788, 7.422, 5.898], [3.54, 4.452, 11.046], [6.907, 1.971, 9.966], [3.452, 9.562, 12.834], [6.843, 3.628, 5.609], [3.124, 6.272, 13.689], [4.544, 7.399, 10.872], [2.054, 4.61, 11.743], [9.326, 7.134, 15.417], [8.125, 8.038, 10.727], [8.656, 5.58, 6.079], [7.705, 7.093, 13.362], [0.212, 9.227, 6.479], [9.661, 1.644, 12.755], [4.4, 2.756, 8.456], [9.395, 3.191, 12.224], [8.275, 7.118, 6.56], [8.756, 6.946, 9.682], [1.007, 8.933, 10.642], [4.267, 8.167, 5.117], [3.259, 9.254, 5.867], [3.869, 7.798, 8.235], [1.657, 8.867, 5.756], [5.261, 3.991, 5.87], [5.528, 4.184, 17.898], [8.552, 5.604, 10.634], [0.512, 5.923, 13.51], [4.216, 2.88, 5.245], [3.727, 8.584, 11.553], [6.731, 0.488, 12.619], [7.748, 7.267, 15.023], [3.663, 3.428, 9.765], [1.594, 2.156, 5.639], [10.28, 0.24, 5.992], [2.362, 7.375, 8.663], [4.931, 7.998, 9.428], [10.044, 8.575, 12.976], [8.092, 7.309, 8.18], [8.338, 1.552, 9.278], [4.212, 8.81, 14.072], [7.298, 3.425, 10.616], [3.715, 9.208, 7.437], [8.794, 4.017, 10.92], [5.857, 7.018, 11.772], [5.203, 6.975, 5.796], [7.035, 5.888, 15.479], [8.313, 3.641, 7.764], [6.705, 9.379, 12.482], [7.211, 7.929, 12.065], [0.012, 2.103, 7.79], [10.35, 6.997, 9.418], [4.516, 6.73, 7.236], [3.172, 1.799, 5.916], [5.078, 5.465, 5.17], [3.427, 1.845, 7.527], [4.503, 4.039, 12.281], [9.933, 3.626, 9.825], [3.462, 0.288, 5.36], [4.916, 3.97, 7.482], [5.865, 0.948, 13.891], [6.342, 1.06, 11.163], [9.313, 2.744, 8.658], [1.965, 5.195, 13.288], [0.502, 9.185, 8.098], [2.941, 0.798, 18.332], [4.322, 4.294, 22.071], [1.845, 2.538, 23.828], [4.654, 6.043, 23.882], [9.904, 2.536, 23.883], [1.845, 6.041, 23.829], [0.493, 2.664, 20.036], [3.284, 7.89, 15.61], [3.211, 9.54, 22.355], [7.094, 9.542, 23.827], [5.799, 7.789, 23.457], [0.548, 4.286, 23.458], [4.322, 0.791, 22.071], [1.794, 7.791, 21.87], [0.547, 7.787, 23.457], [3.046, 6.02, 20.094], [4.102, 9.508, 16.498], [0.55, 0.787, 23.458], [8.462, 9.539, 22.355], [5.523, 3.776, 14.662], [8.157, 0.917, 18.264], [9.574, 0.788, 22.07], [4.213, 2.457, 18.264], [7.044, 7.787, 21.87], [2.944, 4.252, 18.094], [1.845, 9.539, 23.828], [0.043, 0.445, 18.955], [7.096, 6.042, 23.83], [7.732, 1.809, 15.736], [2.693, 9.492, 20.152], [6.832, 4.243, 19.719], [3.014, 2.613, 20.147], [3.649, 0.624, 12.654], [1.695, 7.635, 19.73], [1.641, 4.35, 19.715], [3.21, 6.043, 22.356], [5.797, 0.79, 23.458], [4.653, 9.54, 23.882], [7.092, 2.539, 23.827], [4.154, 9.526, 18.506], [9.23, 9.559, 18.222], [9.905, 6.037, 23.88], [1.794, 4.29, 21.872], [8.052, 7.853, 18.155], [8.461, 2.537, 22.356], [8.461, 6.038, 22.355], [4.651, 2.543, 23.883], [8.188, 9.537, 20.158], [5.495, 0.713, 17.961], [2.86, 7.687, 18.049], [9.572, 4.286, 22.071], [8.204, 2.552, 20.264], [3.211, 2.542, 22.355], [7.044, 0.789, 21.871], [0.349, 4.296, 18.054], [5.796, 4.291, 23.459], [9.551, 2.498, 18.656], [7.041, 4.291, 21.872], [8.172, 6.022, 20.189], [1.794, 0.792, 21.87], [9.572, 7.789, 22.068], [6.789, 7.782, 19.728], [5.7, 5.926, 19.798], [0.506, 6.009, 20.005], [6.796, 0.785, 19.738], [4.253, 6.251, 16.169], [4.323, 7.792, 22.069], [9.904, 9.537, 23.882], [1.696, 0.943, 19.845], [0.151, 8.167, 18.601], [4.32, 6.028, 18.248], [5.609, 9.604, 19.989], [6.031, 10.417, 15.812], [5.346, 7.823, 18.277], [10.383, 2.167, 16.776], [1.34, 7.888, 15.418], [9.368, 1.196, 15.704], [3.871, 5.972, 10.57], [0.126, 7.476, 14.266], [7.0, 8.596, 15.453], [5.24, 5.677, 13.886], [9.496, 6.139, 18.434], [6.923, 3.836, 16.21], [3.614, 2.364, 16.249], [4.043, 2.414, 13.843], [1.848, 9.398, 13.097], [1.705, 3.427, 16.336], [2.135, 3.887, 14.268], [10.275, 1.703, 14.258], [5.678, 2.515, 19.812], [8.208, 4.112, 18.158], [9.426, 10.052, 16.252], [8.247, 0.918, 12.913]]}, "structure_after_r2SCAN": {"cell_angstrom": [10.5, 10.5, 29.0], "elements": "Si Si O O O O Si Si O Si Si Si O O Si O O O O O Si Si Si O Si Si O O Si Si O Si O O O O O Si Si O O O O O O O O O O O Si O Si O O O Si O O O Si O O O O O O O O Si Si O O O O O O O O Hf Hf O Hf Hf O O Hf O O Hf Hf O O O Hf O O O O O O O Hf O O Hf Hf Hf Hf O O Hf Hf O O O Hf Hf O O O O O O Hf O O Hf Hf O O O O Hf O O Hf O O O Hf O Hf O Ho O O O Ge O Ge O Ho Ho Ho O Ho O Ho O O O O O O", "tags": "010100010111011111010101011000001110111100011011101101011010000110011010122222112222222112211212121211111112222112212221112122121212211111221111111111111111111111111", "positions_angstrom": [[0.085, 1.847, 6.188], [1.004, 8.124, 9.208], [5.733, 1.923, 8.85], [0.147, 0.64, 11.718], [9.48, 2.924, 5.557], [9.494, 8.159, 6.128], [8.336, 3.964, 6.184], [0.696, 9.619, 12.022], [6.788, 7.422, 5.898], [3.67, 4.467, 11.042], [6.923, 1.97, 9.941], [3.578, 9.667, 12.73], [6.843, 3.628, 5.609], [3.402, 6.319, 13.645], [4.624, 7.42, 10.849], [2.21, 4.63, 11.771], [9.596, 7.173, 15.327], [8.211, 8.08, 10.699], [8.656, 5.58, 6.079], [7.85, 7.074, 13.297], [0.212, 9.227, 6.479], [9.767, 1.681, 12.63], [4.4, 2.756, 8.456], [9.412, 3.244, 12.203], [8.275, 7.118, 6.56], [8.779, 6.956, 9.657], [1.075, 8.931, 10.606], [4.267, 8.167, 5.117], [3.259, 9.254, 5.867], [3.869, 7.798, 8.235], [1.657, 8.867, 5.756], [5.261, 3.991, 5.87], [5.945, 4.152, 17.731], [8.536, 5.624, 10.61], [0.777, 6.033, 13.48], [4.216, 2.88, 5.245], [3.79, 8.612, 11.495], [6.863, 0.484, 12.57], [8.013, 7.272, 14.956], [3.709, 3.428, 9.777], [1.594, 2.156, 5.639], [10.28, 0.24, 5.992], [2.362, 7.375, 8.663], [4.972, 8.008, 9.391], [10.205, 8.668, 12.958], [8.092, 7.309, 8.18], [8.354, 1.548, 9.27], [4.326, 8.918, 13.964], [7.309, 3.425, 10.599], [3.715, 9.208, 7.437], [8.796, 4.044, 10.894], [5.948, 7.054, 11.745], [5.203, 6.975, 5.796], [7.351, 5.878, 15.432], [8.313, 3.641, 7.764], [6.823, 9.379, 12.499], [7.311, 7.94, 12.037], [0.012, 2.103, 7.79], [10.372, 6.982, 9.401], [4.516, 6.73, 7.236], [3.172, 1.799, 5.916], [5.078, 5.465, 5.17], [3.427, 1.845, 7.527], [4.674, 4.074, 12.253], [9.934, 3.646, 9.807], [3.462, 0.288, 5.36], [4.916, 3.97, 7.482], [6.05, 0.979, 13.863], [6.413, 1.027, 11.131], [9.313, 2.744, 8.658], [2.207, 5.267, 13.289], [0.502, 9.185, 8.098], [3.356, 0.792, 18.182], [4.771, 4.273, 21.915], [2.294, 2.518, 23.672], [5.104, 6.023, 23.726], [10.353, 2.516, 23.727], [2.295, 6.02, 23.673], [0.934, 2.638, 19.881], [3.591, 7.916, 15.509], [3.661, 9.52, 22.2], [7.543, 9.522, 23.671], [6.248, 7.769, 23.301], [0.997, 4.265, 23.302], [4.771, 0.771, 21.916], [2.243, 7.771, 21.714], [0.996, 7.766, 23.301], [3.485, 6.008, 19.942], [4.519, 9.487, 16.395], [0.999, 0.766, 23.302], [8.912, 9.519, 22.199], [5.889, 3.763, 14.544], [8.579, 0.886, 18.112], [10.023, 0.767, 21.914], [4.633, 2.449, 18.136], [7.494, 7.766, 21.714], [3.361, 4.24, 17.949], [2.294, 9.518, 23.672], [0.474, 0.429, 18.785], [7.545, 6.022, 23.674], [8.055, 1.767, 15.629], [3.122, 9.469, 19.999], [7.269, 4.223, 19.557], [3.455, 2.594, 19.997], [3.877, 0.712, 12.538], [2.124, 7.612, 19.575], [2.072, 4.335, 19.573], [3.66, 6.022, 22.2], [6.246, 0.769, 23.302], [5.103, 9.519, 23.726], [7.541, 2.518, 23.671], [4.581, 9.514, 18.379], [9.665, 9.527, 18.065], [10.354, 6.017, 23.724], [2.243, 4.269, 21.716], [8.476, 7.824, 18.016], [8.91, 2.516, 22.2], [8.911, 6.017, 22.199], [5.101, 2.523, 23.728], [8.636, 9.522, 20.005], [5.906, 0.707, 17.848], [3.263, 7.648, 17.882], [10.021, 4.265, 21.916], [8.647, 2.532, 20.109], [3.661, 2.522, 22.199], [7.493, 0.768, 21.715], [0.759, 4.266, 17.928], [6.246, 4.27, 23.303], [9.974, 2.477, 18.511], [7.491, 4.271, 21.716], [8.615, 5.999, 20.038], [2.244, 0.772, 21.715], [10.022, 7.768, 21.912], [7.22, 7.76, 19.577], [6.14, 5.894, 19.618], [0.936, 5.988, 19.852], [7.234, 0.766, 19.591], [4.648, 6.278, 15.999], [4.772, 7.771, 21.913], [10.353, 9.517, 23.726], [2.118, 0.919, 19.69], [0.57, 8.135, 18.468], [4.748, 6.011, 18.072], [6.05, 9.59, 19.854], [6.389, 10.462, 15.725], [5.755, 7.807, 18.158], [10.726, 2.159, 16.602], [1.638, 7.995, 15.336], [9.694, 1.169, 15.562], [3.979, 5.981, 10.539], [0.394, 7.594, 14.21], [7.28, 8.612, 15.377], [5.516, 5.672, 13.848], [9.917, 6.115, 18.307], [7.318, 3.822, 16.052], [3.99, 2.343, 16.12], [4.33, 2.446, 13.79], [1.969, 9.601, 12.992], [2.079, 3.364, 16.271], [2.41, 3.974, 14.284], [10.493, 1.702, 14.079], [6.117, 2.505, 19.671], [8.629, 4.098, 17.997], [9.821, 10.028, 16.095], [8.384, 0.909, 12.828]]}, "notes_on_the_results": {"known_limit": "Where our DFT code holds a lanthanide's 4f shell in the core, it uses pslibrary's PAW files with an added f projector. That projector was set by agreement with VASP, so a repeat in VASP isn't wholly independent. "}, "run_times": ["melt and quench of 2 cells with the learned potential PET-MAD, 64 runs (165 atoms): 2,125 to 6,753 s each on 4 vCPUs (AMD EPYC, Intel Xeon).", "r²SCAN relaxation in our DFT code, 128 runs (165 atoms): 125 to 867 s each on 16 vCPUs (AMD EPYC, Intel Xeon).", "HSE06 single point in our DFT code, 4 runs (165 atoms): 452 to 1,089 s each on 16 vCPUs (AMD EPYC, Intel Xeon)."]}